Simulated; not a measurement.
{"formula": "Ti12Zn3Ga", "space_group": "P4/mmm", "property": "magnetocrystalline anisotropy and orbital moments", "method": {"name": "r²SCAN with spin–orbit coupling, in the projected form, by second variation, summed by tetrahedra, without the spins' canting", "program": "dft", "known_error": "On 20 ferromagnetic metals in our tests, given their measured structures and orders, it had the measured easy direction for 16 and the anisotropy constant within a factor of two for 10, but another order can reverse its sign. r²SCAN has no unique form for spins that can tilt. On 60 random magnets with small cells, in the DFT code but with smearing, older PAW data and coarser k-meshes, the spin–orbit part in its multicollinear form, which we trust less, differed from the projected form's by a median of 21%, and had the other sign for 6."}, "notes": ["The anisotropy is for 0 K, and includes the dipolar energy. We haven't tested the orbital moments against measurements.", "The remaining notes are on the crystal's structure and ground state.", "r²SCAN can give a metal moments that are too large, or that the real one lacks, and can choose the wrong order."], "values": {"anisotropy_constant_MJ_per_m3": 0.0002, "anisotropy_energy_meV_per_magnetic_atom": 0.0, "easy_axis": "c", "direction_is_clear_of_the_k_point_error": false, "orbital_moments_μB": {"spins along c": {"Ti4": -0.008, "Ti5": -0.007}, "spins along a": {"Ti4": -0.01, "Ti5": -0.01}}}, "structure": {"cell": {"a": 4.022, "c": 15.971}, "sites": [["Ti", "1a", 0, 0, 0], ["Ti", "1b", 0, 0, 0.5], ["Ti", "2g", 0, 0, 0.2497], ["Ti", "4i", 0, 0.5, 0.1251], ["Ti", "4i", 0, 0.5, 0.3754], ["Zn", "1c", 0.5, 0.5, 0], ["Zn", "2h", 0.5, 0.5, 0.2495], ["Ga", "1d", 0.5, 0.5, 0.5]], "relaxed_in": "r²SCAN", "starting_structure": "a calculated one from the Alexandria database"}, "ground_state": {"method": "r²SCAN", "program": "dft", "energy_above_hull_meV_per_atom": 16, "magnetic_order": "antiferromagnetic"}, "notes_on_the_results": {"notes": ["In the calculated order, spins are opposed in all of the Ti4–Ti4 pairs at 2.84 Å and in all of the Ti5–Ti5 pairs at 2.84 Å. An element's sites are numbered as they come in the structure. The real crystal's pattern can be another.", "Spin–orbit coupling is added to the collinear state by second variation. In r²SCAN the spin moments within atomic spheres are Ti4 ±0.62, Ti5 ±0.59 μB.", "The easy axis comes out as c. Spins at right angles to it, along a, cost 0.0000 meV per magnetic atom more, so K = 0.0002 MJ/m³, to within about 0.0046 from the k-points and how they are summed. K is too near its error, so which direction is easier isn't settled.", "In meV per magnetic atom, the energy along a less that along c is made of −0.0020 from spin–orbit coupling in second variation with smearing, +0.0000 from removing the smearing and +0.0021 from the dipolar fields between the atoms (without a sample's shape). Half the change in each element's spin–orbit energy is Ti −0.0012, Zn −0.0007, Ga −0.0001. That splits what two elements cause together equally between them, and would add up to the first part if second order were exact.", "Orbital moments are means over a site's atoms, projected on orthogonalised (Löwdin) atomic orbitals, in second variation, and positive where parallel to the atom's spin.", "The dipolar part is summed over the spin density of the run without spin–orbit coupling. It leaves out each atom's field on itself, taking an atom to be all the points that lie nearest to it. With touching spheres as the atoms, it would be +0.0024 meV per magnetic atom, in place of +0.0021.", "In its projected form, r²SCAN sees the spin density only along the direction that is being tested, so a tilt of the spins away from that direction has no exchange field. Symmetry lets the spins cant when they lie along some of these directions. The projected form leaves out the energy of that canting, which can exceed the whole anisotropy, and reverse its sign.", "The finest k-mesh has 1,944 points. The directions' energies are summed on it by tetrahedra, which have no smearing but converge more slowly with the k-mesh. The density, the spin and orbital moments and the elements' shares have a Gaussian smearing of 0.1 eV. The PAW data and the cutoff, of 396 eV, are the defaults of the DFT code."]}, "run_times": {"this_property": ["r²SCAN single point (16 atoms, 243 k-points, spin-polarised): 55 s on 4 vCPUs (Intel Xeon).", "NumPy and SciPy, dipolar sum over the spin density: 9 s on 4 vCPUs (Intel Xeon).", "r²SCAN single point with force-theorem magnetic anisotropy, continued from the converged state (16 atoms, 243 k-points, 1,944-point k-mesh for the non-self-consistent bands, spin-polarised): 14 min on 4 vCPUs (Intel Xeon).", "Together these used 61 vCPU-minutes."]}}